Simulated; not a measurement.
{"formula": "YOs4P12", "space_group": "Im-3", "property": "electric field gradients and quadrupole couplings", "method": {"name": "r²SCAN", "program": "dft", "known_error": "These runs use's own PAW data, which differ from the ground state's."}, "notes": ["The gradients are for atoms at rest. Vzz is the tensor's principal value of largest size. A coupling is the size of eQVzz/h, for the isotope's tabulated quadrupole moment Q (Stone, IAEA, INDC(NDS)-0833, 2021).", "Spin–orbit coupling is left out, which can move the gradients at and beside Os. In our tests it moved some heavy elements' by next to nothing, and Bi's in Bi₂Se₃ by over half.", "We haven't compared a gradient at Os with measurement, so the known error doesn't cover it."], "caution": "Some of these results are doubtful; see the notes after them.", "structure": {"cell": {"a": 8.08}, "sites": [["Y", "2a", 0, 0, 0], ["Os", "8c", 0.25, 0.25, 0.25], ["P", "24g", 0, 0.1423, 0.3564]], "relaxed_in": "r²SCAN", "starting_structure": "a calculated one from the Materials Cloud three-dimensional crystals database, as copied in the data set Massive Atomic Diversity"}, "values": {"sites": {"Y": {"Vzz_1e21_V_per_m2": 0.0}, "Os": {"Vzz_1e21_V_per_m2": 22.1, "asymmetry": 0.0, "Vzz_axis": "along ⟨111⟩", "isotope": "189Os", "quadrupole_coupling_size_MHz": 459, "highest_NQR_line_MHz": 229}, "P": {"Vzz_1e21_V_per_m2": -5.78, "asymmetry": 0.6}}}, "ground_state": {"method": "r²SCAN", "program": "dft", "energy_above_hull_meV_per_atom": 48, "magnetic_order": "none"}, "notes_on_the_results": {"notes": ["Among the atoms of Os, Vzz lies along 4 different directions.", "By Löwdin's projections in the DFT code, Os's d orbitals hold 7.21 electrons, and dxy + dx²−y² − (dxz + dyz)/2 − dz² is 0.00, with z along the axis of Vzz. These counts move charge from anions to cations, so they compare only between sites with like neighbours, and to about 0.03 electron. A positive imbalance makes Vzz more positive, but uneven p orbitals, which aren't counted, often outweigh it.", "At P, a coarser mesh of k-points may change the gradient by up to a quarter, or by 0.04 × 10²¹ V/m² where it is small."]}, "run_times": {"this_property": ["r²SCAN single point with electric field gradients (17 atoms, 9×9×9 k-mesh): 46 s on 4 vCPUs (Intel Xeon).", "r²SCAN single point with electric field gradients on a coarser k-mesh as a check (17 atoms, 7×7×7 k-mesh): 16 s on 4 vCPUs (Intel Xeon).", "r²SCAN single point (17 atoms, 7×7×7 k-mesh): 11 s on 4 vCPUs (AMD EPYC).", "Together these used 4.9 vCPU-minutes."]}}